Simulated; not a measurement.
{"formula": "La2Pt3AuSn4", "space_group": "P-4m2", "property": "electric field gradients and quadrupole couplings", "method": {"name": "r²SCAN", "program": "dft", "known_error": "These runs use's own PAW data, which differ from the ground state's."}, "notes": ["The gradients are for atoms at rest. Vzz is the tensor's principal value of largest size. A coupling is the size of eQVzz/h, for the isotope's tabulated quadrupole moment Q (Stone, IAEA, INDC(NDS)-0833, 2021). A site's number counts its element's sites in the structure's order.", "Spin–orbit coupling is left out, which can move the gradients at and beside Pt, Au and Sn. In our tests it moved some heavy elements' by next to nothing, and Bi's in Bi₂Se₃ by over half."], "values": {"sites": {"La": {"Vzz_1e21_V_per_m2": 3.61, "asymmetry": 0.48, "isotope": "139La", "quadrupole_coupling_size_MHz": 18.0, "highest_NQR_line_MHz": 3.76}, "Pt1": {"Vzz_1e21_V_per_m2": -8.03, "asymmetry": 0.0}, "Pt2": {"Vzz_1e21_V_per_m2": -1.9, "asymmetry": 0.54}, "Au": {"Vzz_1e21_V_per_m2": -9.44, "asymmetry": 0.0, "Vzz_axis": "along c", "isotope": "197Au", "quadrupole_coupling_size_MHz": 125, "highest_NQR_line_MHz": 62.4}, "Sn1": {"Vzz_1e21_V_per_m2": -9.36, "asymmetry": 0.0}, "Sn2": {"Vzz_1e21_V_per_m2": -9.12, "asymmetry": 0.0}, "Sn3": {"Vzz_1e21_V_per_m2": 2.89, "asymmetry": 0.57}}}, "structure": {"cell": {"a": 4.64, "c": 10.711}, "sites": [["La", "2g", 0, 0.5, 0.2437], ["Pt", "1a", 0, 0, 0], ["Pt", "2g", 0, 0.5, 0.6244], ["Au", "1b", 0.5, 0.5, 0], ["Sn", "1c", 0.5, 0.5, 0.5], ["Sn", "1d", 0, 0, 0.5], ["Sn", "2g", 0, 0.5, 0.868]], "relaxed_in": "r²SCAN", "starting_structure": "a calculated one from the Alexandria database"}, "ground_state": {"method": "r²SCAN", "program": "dft", "energy_above_hull_meV_per_atom": 12, "magnetic_order": "none"}, "notes_on_the_results": {"notes": ["By Löwdin's projections in the DFT code, Au's d orbitals hold 9.62 electrons, and dxy + dx²−y² − (dxz + dyz)/2 − dz² is +0.02, with z along the axis of Vzz. These counts move charge from anions to cations, so they compare only between sites with like neighbours, and to about 0.03 electron. A positive imbalance makes Vzz more positive, but uneven p orbitals, which aren't counted, often outweigh it.", "The gradient at Pt1 and Pt2 is what is left of large parts that cancel.", "The gradient at Au is less sure than the known error says. Those of linear gold(I) were 11 to 38% too small, and those of square-planar gold(III) up to 1.9 mm/s off, most of all where the measured one is near zero.", "At La, Pt1, Pt2, Sn1, Sn2 and Sn3, a coarser mesh of k-points may change the gradient by up to a quarter, or by 0.04 × 10²¹ V/m² where it is small.", "We haven't compared a gradient at Pt1 and Pt2 with measurement, so the known error doesn't cover it."]}, "run_times": {"this_property": ["r²SCAN single point with electric field gradients (10 atoms, 1,690 k-points): 90 s on 4 vCPUs (Intel Xeon).", "r²SCAN single point with electric field gradients on a coarser k-mesh as a check (10 atoms, 784 k-points): 35 s on 4 vCPUs (AMD EPYC).", "r²SCAN single point (10 atoms, 384 k-points): 42 s on 4 vCPUs (AMD EPYC).", "Together these used 11 vCPU-minutes."]}}